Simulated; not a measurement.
{"formula": "Mg2Sn", "space_group": "Fm-3m", "property": "the elastic constants, and the bulk, shear and Young's moduli", "method": {"name": "small strains, starting from the crystal as relaxed in vdW-DF2", "program": "VASP 6.6.1", "run_in": "vdW-DF2", "as_run": ["VASP strained the relaxed crystal, in vdW-DF2."], "in_general": "The cell is strained slightly along each independent direction, its atoms are relaxed, and the elastic constants are read from the stresses, in the ground state's own method and magnetic order. The moduli are Hill's means for a dense polycrystal at 0 K. They say how a perfect crystal gives at first, and nothing of when it yields or breaks. Our DFT code, VASP or ABINIT gives the forces and stresses, and our own scripts fit the constants to them. Outside our DFT code they also relax the atoms, and they correct VASP's stress for its cutoff."}, "notes": ["VASP strained the relaxed crystal, in vdW-DF2."], "structure": {"cell": {"a": 6.931}, "sites": [["Mg", "8c", 0.25, 0.25, 0.25], ["Sn", "4a", 0, 0, 0]], "relaxed_in": "vdW-DF2", "starting_structure": "a measured one from the Crystallography Open Database"}, "values": {"bulk_modulus_in_GPa": 33, "shear_modulus_in_GPa": 23, "Young's_modulus_in_GPa": 56}, "notes_on_the_results": {"notes": ["Elastic constants in GPa (atoms relaxed under strains of about 2%): C₁₁ = 57.3, C₁₂ = 21.2, C₄₄ = 26.5.", "A polycrystal, by Hill's mean: bulk modulus 33.2 GPa, shear modulus 22.7 GPa, Young's modulus 55.5 GPa, Poisson's ratio 0.22."]}, "run_times": {"this_calculation": ["The learned potential PET-OMat, finite-difference Hessian to precondition DFT's relaxation, 2 runs (3 atoms): 11 to 15 s each on 4 vCPUs (AMD EPYC).", "VASP, vdW-DF2 relaxation in a fixed cell for the elastic constants, 2 runs (3 atoms, 15×15×15 k-mesh): 3.5 min (2 steps) and 4.1 min (3 steps) on 16 vCPUs (AMD EPYC).", "Together these used 2.1 vCPU-hours."]}}